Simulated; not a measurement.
{"formula": "Mn6FeZnN2", "space_group": "P4/mmm", "property": "electric field gradients and quadrupole couplings", "method": {"name": "r²SCAN", "program": "dft", "known_error": "In our tests on 74 crystals, none a known magnet or with a U, 83 quadrupole couplings lay typically 10% from the measured ones, but small ones can be far off, and in four salts with nearly degenerate d orbitals Fe's Mössbauer splittings were mostly 1.6 to 3 times too large."}, "notes": ["The gradients are for atoms at rest. Vzz is the tensor's principal value of largest size. A coupling is the size of eQVzz/h, for the isotope's tabulated quadrupole moment Q (Stone, IAEA, INDC(NDS)-0833, 2021). A site's number counts its element's sites in the structure's order.", "The remaining notes are on the crystal's structure and ground state.", "r²SCAN can give a metal moments that are too large, or that the real one lacks, and can choose the wrong order.", "r²SCAN's large moments on Mn made several metals' volumes over 5% too large in our tests.", "r²SCAN puts the magnetic metals Cr, Fe and Co too low in energy beside many of their compounds, so this crystal's energy above the hull may be too high."], "caution": "Some of these results are doubtful; see the notes after them.", "structure": {"cell": {"a": 3.957, "c": 7.758}, "sites": [["Mn", "1a", 0, 0, 0], ["Mn", "1d", 0.5, 0.5, 0.5], ["Mn", "4i", 0, 0.5, 0.2571], ["Fe", "1b", 0, 0, 0.5], ["Zn", "1c", 0.5, 0.5, 0], ["N", "2g", 0, 0, 0.2531]], "relaxed_in": "r²SCAN", "starting_structure": "a calculated one, made by putting other elements into a structure from the Materials Project or the Crystallography Open Database and relaxing it with the learned potential PET-OMat"}, "values": {"sites": {"Mn1": {"Vzz_1e21_V_per_m2": -6.03, "asymmetry": 0.0, "Vzz_axis": "along c (towards a neighbouring N)", "isotope": "55Mn", "quadrupole_coupling_size_MHz": 48.1, "highest_NQR_line_MHz": 14.4}, "Mn2": {"Vzz_1e21_V_per_m2": 1.62, "asymmetry": 0.0, "Vzz_axis": "along c", "isotope": "55Mn", "quadrupole_coupling_size_MHz": 12.9, "highest_NQR_line_MHz": 3.87}, "Mn3": {"Vzz_1e21_V_per_m2": -6.53, "asymmetry": 0.12, "Vzz_axis": "at right angles to c (towards a neighbouring N)", "isotope": "55Mn", "quadrupole_coupling_size_MHz": 52.1, "highest_NQR_line_MHz": 15.6}, "Fe": {"Vzz_1e21_V_per_m2": -0.93, "asymmetry": 0.0}, "Zn": {"Vzz_1e21_V_per_m2": 1.01, "asymmetry": 0.0, "isotope": "67Zn", "quadrupole_coupling_size_MHz": 2.99, "highest_NQR_line_MHz": 0.898}, "N": {"Vzz_1e21_V_per_m2": -0.2, "asymmetry": 0.0, "isotope": "14N", "quadrupole_coupling_size_MHz": 0.099, "highest_NQR_line_MHz": 0.074}}}, "ground_state": {"method": "r²SCAN", "program": "dft", "energy_above_hull_meV_per_atom": 26, "magnetic_order": "antiferromagnetic", "kind_of_order_is_decided_in_this_method": false}, "notes_on_the_results": {"notes": ["By Löwdin's projections, Mn1's d orbitals hold 5.69 electrons, and dxy + dx²−y² − (dxz + dyz)/2 − dz² is +0.18, with z along the axis of Vzz; Mn2's d orbitals hold 5.54 electrons, and dxy + dx²−y² − (dxz + dyz)/2 − dz² is +0.14, with z along the axis of Vzz; Mn3's d orbitals hold 5.65 electrons, and dxy + dx²−y² − (dxz + dyz)/2 − dz² is +0.11, with z along the axis of Vzz. These counts move charge from anions to cations, so they compare only between sites with like neighbours, and to about 0.03 electron. A positive imbalance makes Vzz more positive, but uneven p orbitals, which aren't counted, often outweigh it.", "At Fe, Zn and N, a coarser mesh of k-points may change the gradient by up to a quarter, or by 0.04 × 10²¹ V/m² where it is small.", "The gradients are those of the magnetic state, whose order, uneven filling of the orbitals or slight distortion can give a site a gradient or an asymmetry that the structure's symmetry forbids. Where it makes a site's atoms differ, the largest is given. Vzz runs from −6.53 to −5.46 at Mn3 and from −0.20 to −0.05 at N. An NQR line leaves out the hyperfine field of that order, which would split it.", "The remaining notes are on the crystal's structure and ground state.", "The magnetic order is undecided, since the lowest states are too close to rank with confidence.", "In its magnetic order, a distortion shifts atoms by up to 0.03 Å, which is averaged out in the structure that is given."]}, "run_times": {"this_property": ["r²SCAN single point with electric field gradients, 2 runs (20 atoms, spin-polarised): 52 s (392 k-points) and 81 s (768 k-points) on 16 vCPUs.", "r²SCAN single point (20 atoms, 392 k-points, spin-polarised): 42 s on 16 vCPUs (AMD EPYC).", "Together these used 47 vCPU-minutes."]}}